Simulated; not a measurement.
{"material": "amorphous SiO₂/largely crystalline HfO₂ with an oxide layer of 75% Ti and 25% Lu", "family": "dipole layers between amorphous silica and largely crystalline hafnia", "design": {"dopant": "Ti", "codopant": "Lu", "share": 25}, "added_cations_1e14_per_cm2": {"Lu": 1.81, "Ti": 5.44}, "method": "Learned potentials made this structure. NEP89 quenched the two films, and PET-MAD relaxed them, and then, with every mass set to 25 u, melted the middle of the stack at 5000 K, held it at 3200 K for 4.5 ps, cooled it to 1400 K in 9 ps and then to 100 K, and relaxed it. r²SCAN at 500 eV (PAW, Γ point, dipole correction) then relaxed it for up to 12 steps, towards 0.12 eV/Å. Atoms tagged 0 stayed where the potentials put them, and those tagged 2 moved as one body. The undoped stacks' and crystalline oxides' values were calculated beforehand in the DFT code, with the same PAW files. A threshold shift is the vacuum step of a blank, which is the same stack with a layer of HfO₂, less this stack's.", "check_against_measurements": "This method missed its check: for six elements, differences between mean shifts were 0.32 V off, where 0.25 was allowed and predicting no change gives 0.44. That supports a large change's direction, and not its size. The other quantities are unchecked. No measured shift was compared for Lu. Measured with Ti alone, in other stacks: about +0.25 V for 1 nm of its oxide (Maeng et al., Applied Physics Letters 96, 082905, 2010).", "limits": "There is no silicon channel, gate metal or fixed charge, and the layer was put at the interface by hand. The potentials have no explicit long-range electrostatics. PET-MAD's energies favour large dipoles more than r²SCAN's do, so it probably exaggerates differences between layers. The slab's free faces can set its gap. The melt's height is fixed by an assumed volume for each oxide, which the added thickness mostly repeats.", "note": "This is one small glass. Its step scatters from glass to glass by 0.6 to 1.2 V, depending on the layer, so only the mean of many is a prediction. A state's shares are as the DFT code divides it among the atoms, and another division would give other shares.", "zero_of_the_shifts": "The blank only adds HfO₂ to HfO₂, which should shift nothing, yet its vacuum step lies 0.26 ± 0.05 V from that of the stack with no layer, for an unknown cause. So the zero of these shifts is unsure by about that much, and those from the blank were mostly more negative than the measured ones. This layer's mean shift is negative from the blank and positive from the stack with no layer, so the calculation doesn't show which way it moves a threshold.", "threshold_shift_of_all_cells_V": {"mean": -0.099, "standard_error": 0.064, "cells": 126, "mean_from_the_stack_with_no_layer": 0.167}, "r2SCAN": {"vacuum_step_hafnia_less_silica_eV": -1.937, "slab_gap_eV": 2.94, "highest_filled_state_shares": {"Si": 0.03, "O": 0.9, "Hf": 0.0, "Lu": 0.05, "Ti": 0.01}, "lowest_empty_state_shares": {"Si": 0.01, "O": 0.21, "Hf": 0.03, "Lu": 0.0, "Ti": 0.75}, "threshold_shift_V": 0.154, "largest_force_left_eV_per_angstrom": 0.042, "dopants": {"Lu": {"effective_coordination_number": 5.1, "oxygen_bond_angstrom": 2.201, "share_of_its_oxygens_on_Si": 0.6, "share_of_its_oxygens_on_Hf": 0.2}, "Ti": {"effective_coordination_number": 4.49, "oxygen_bond_angstrom": 1.871, "share_of_its_oxygens_on_Si": 0.44, "share_of_its_oxygens_on_Hf": 0.52}}, "Si_O_Si_bridges": 39, "oxygens_on_one_Si": 18, "O_O_bonds": 0}, "structure_from_the_learned_potentials": {"cell_angstrom": [10.5, 10.5, 29.0], "elements": "Si Si Si O O Si O Si O O O O O Si O Si O Si O O O Si O O Si O O O O O Si Si Si O Si Si O Si O O O O Si O Si O O O O O Si Si O O O Si Si O O O Si O O Si O O O O O O O O O O Hf O Hf Hf Hf O O Hf O O O O O O Hf Hf O Hf Hf O O Hf Hf O O Hf Hf Hf O O O Hf O Hf O Hf Hf O O O O O Hf O O Hf O O O O O O O O O O Hf O O O O O Hf O O Hf O O O Hf O O Lu O Ti O O Ti O O O O Lu O Ti O O O O Ti Ti Ti O", "tags": "01111111100001010101110111110010001100111110011111000000000100001001011121112222112112211221212212122121211122121112112211112121121122212122222111111111111111111111111", "positions_angstrom": [[6.223, 4.49, 6.5], [5.401, 4.534, 9.323], [9.71, 4.168, 11.504], [3.398, 2.566, 12.202], [10.234, 0.056, 14.017], [2.49, 5.421, 9.765], [3.842, 4.94, 8.966], [9.416, 6.989, 11.237], [1.175, 4.857, 9.042], [4.187, 0.811, 5.85], [7.568, 8.087, 5.952], [6.368, 3.982, 8.028], [7.666, 4.291, 5.752], [1.442, 6.356, 14.503], [9.73, 7.758, 7.433], [1.22, 0.396, 14.494], [4.166, 2.169, 8.044], [5.622, 3.21, 15.583], [9.373, 4.705, 7.687], [0.407, 3.382, 12.322], [2.209, 9.629, 14.057], [2.464, 8.419, 12.878], [4.89, 8.663, 6.305], [8.666, 7.401, 12.592], [7.204, 0.935, 12.228], [5.755, 1.604, 12.414], [8.309, 6.823, 10.065], [8.359, 4.404, 12.288], [3.679, 10.112, 8.143], [10.27, 10.38, 7.16], [7.158, 10.051, 9.487], [9.988, 9.17, 8.174], [6.169, 7.696, 6.76], [6.127, 0.39, 8.325], [6.792, 7.285, 9.829], [4.702, 2.193, 11.354], [9.416, 6.224, 5.403], [9.2, 7.764, 5.898], [9.618, 3.461, 10.028], [2.559, 4.873, 11.304], [3.837, 7.694, 13.145], [10.439, 8.135, 10.8], [1.419, 8.318, 10.175], [8.571, 9.499, 8.851], [10.389, 3.931, 8.699], [7.487, 0.644, 10.663], [5.366, 3.383, 10.469], [6.379, 7.319, 14.258], [2.336, 7.037, 9.794], [6.898, 2.306, 15.238], [9.216, 4.729, 6.057], [3.746, 9.859, 6.523], [6.428, 7.874, 8.384], [5.076, 3.48, 5.895], [2.205, 9.547, 5.983], [0.645, 10.102, 5.827], [0.906, 2.618, 6.158], [0.977, 9.071, 8.794], [0.717, 1.18, 5.355], [5.941, 5.923, 10.024], [3.995, 2.358, 6.424], [5.842, 6.102, 6.462], [2.51, 2.918, 6.032], [4.596, 0.791, 8.806], [4.35, 0.943, 10.369], [0.59, 2.769, 7.778], [10.373, 3.712, 5.481], [2.221, 9.063, 11.398], [10.183, 8.895, 5.132], [1.243, 7.355, 13.236], [5.783, 4.49, 14.562], [2.316, 5.014, 14.113], [9.82, 4.554, 22.046], [7.663, 0.507, 20.11], [9.508, 7.25, 16.508], [1.518, 3.426, 19.749], [1.071, 0.419, 22.339], [6.32, 8.327, 23.436], [2.816, 3.08, 23.438], [6.32, 9.801, 22.047], [7.865, 3.006, 18.808], [1.319, 4.751, 18.421], [6.32, 1.828, 21.853], [1.39, 0.543, 20.092], [4.539, 0.652, 20.154], [4.568, 1.784, 23.811], [1.07, 1.789, 23.811], [8.48, 4.322, 16.535], [6.303, 2.02, 19.744], [9.82, 3.082, 23.438], [2.821, 9.804, 22.052], [9.811, 7.097, 19.813], [6.317, 3.079, 23.438], [10.001, 5.859, 18.132], [1.07, 7.037, 23.812], [9.823, 8.331, 23.44], [2.43, 2.284, 16.305], [2.82, 1.831, 21.853], [5.776, 3.9, 17.113], [4.57, 0.417, 22.338], [4.568, 5.665, 22.331], [9.225, 2.476, 17.023], [6.323, 7.077, 21.849], [3.146, 1.258, 17.915], [8.066, 1.784, 23.809], [0.582, 9.904, 18.576], [4.584, 8.218, 19.3], [2.793, 1.95, 19.802], [8.071, 7.034, 23.805], [1.069, 5.67, 22.335], [7.894, 10.326, 18.225], [1.066, 4.231, 23.865], [8.356, 0.57, 16.368], [3.052, 5.938, 18.809], [9.527, 2.426, 15.036], [4.568, 4.225, 23.859], [4.558, 10.08, 18.228], [1.026, 6.014, 20.183], [9.826, 1.833, 21.855], [2.821, 8.329, 23.438], [0.622, 3.136, 17.17], [8.3, 5.798, 20.146], [9.17, 8.725, 18.657], [4.209, 2.47, 15.512], [8.068, 4.226, 23.861], [2.932, 4.089, 17.229], [9.822, 9.804, 22.051], [7.383, 10.176, 13.301], [4.07, 9.469, 16.315], [6.319, 4.551, 22.046], [2.685, 7.612, 19.795], [9.765, 0.872, 18.317], [4.571, 7.032, 23.805], [2.819, 7.08, 21.851], [9.83, 7.083, 21.852], [4.561, 3.32, 19.524], [8.069, 5.666, 22.334], [6.364, 9.064, 17.763], [2.817, 4.553, 22.05], [8.07, 0.415, 22.338], [4.572, 9.474, 23.863], [8.068, 9.476, 23.864], [1.072, 9.479, 23.868], [7.738, 4.977, 18.323], [5.887, 5.672, 19.054], [0.858, 8.495, 20.007], [8.01, 3.889, 14.253], [10.323, 5.666, 11.293], [5.836, 7.277, 18.006], [2.489, 7.157, 15.523], [0.56, 8.415, 16.955], [8.666, 0.87, 14.546], [8.264, 1.907, 12.957], [8.668, 8.494, 15.26], [1.774, 1.906, 14.349], [6.594, 8.801, 10.498], [4.594, 6.361, 14.63], [4.811, 6.5, 16.824], [2.414, 8.916, 16.221], [0.037, 6.076, 15.243], [1.456, 0.236, 16.158], [6.078, 0.997, 18.064], [2.546, 9.138, 18.232], [4.482, 4.652, 18.194], [2.125, 3.763, 12.657], [7.672, 8.328, 13.768], [7.601, 6.8, 17.378]]}, "structure_after_r2SCAN": {"cell_angstrom": [10.5, 10.5, 29.0], "elements": "Si Si Si O O Si O Si O O O O O Si O Si O Si O O O Si O O Si O O O O O Si Si Si O Si Si O Si O O O O Si O Si O O O O O Si Si O O O Si Si O O O Si O O Si O O O O O O O O O O Hf O Hf Hf Hf O O Hf O O O O O O Hf Hf O Hf Hf O O Hf Hf O O Hf Hf Hf O O O Hf O Hf O Hf Hf O O O O O Hf O O Hf O O O O O O O O O O Hf O O O O O Hf O O Hf O O O Hf O O Lu O Ti O O Ti O O O O Lu O Ti O O O O Ti Ti Ti O", "tags": "01111111100001010101110111110010001100111110011111000000000100001001011121112222112112211221212212122121211122121112112211112121121122212122222111111111111111111111111", "positions_angstrom": [[6.223, 4.49, 6.5], [5.425, 4.558, 9.318], [9.782, 4.198, 11.489], [3.504, 2.574, 12.221], [10.406, 0.036, 14.01], [2.507, 5.424, 9.724], [3.872, 4.963, 8.941], [9.46, 7.021, 11.242], [1.19, 4.848, 9.019], [4.187, 0.811, 5.85], [7.568, 8.087, 5.952], [6.368, 3.982, 8.028], [7.666, 4.291, 5.752], [1.618, 6.364, 14.44], [9.73, 7.758, 7.433], [1.405, 0.379, 14.44], [4.166, 2.169, 8.044], [5.82, 3.164, 15.486], [9.373, 4.705, 7.687], [0.468, 3.437, 12.337], [2.392, 9.619, 13.986], [2.626, 8.418, 12.795], [4.89, 8.663, 6.305], [8.752, 7.389, 12.638], [7.343, 0.975, 12.2], [5.896, 1.651, 12.392], [8.325, 6.888, 10.098], [8.434, 4.46, 12.274], [3.679, 10.112, 8.143], [10.27, 10.38, 7.16], [7.167, 10.075, 9.476], [9.988, 9.17, 8.174], [6.169, 7.696, 6.76], [6.127, 0.39, 8.325], [6.8, 7.32, 9.837], [4.796, 2.202, 11.353], [9.416, 6.224, 5.403], [9.2, 7.764, 5.898], [9.654, 3.45, 10.041], [2.601, 4.871, 11.261], [4.0, 7.685, 13.044], [10.488, 8.18, 10.848], [1.449, 8.33, 10.164], [8.571, 9.499, 8.851], [10.389, 3.931, 8.699], [7.564, 0.666, 10.633], [5.407, 3.409, 10.463], [6.484, 7.429, 14.324], [2.334, 7.034, 9.768], [7.083, 2.261, 15.105], [9.216, 4.729, 6.057], [3.746, 9.859, 6.523], [6.428, 7.874, 8.384], [5.076, 3.48, 5.895], [2.205, 9.547, 5.983], [0.645, 10.102, 5.827], [0.906, 2.618, 6.158], [0.977, 9.071, 8.794], [0.717, 1.18, 5.355], [5.973, 5.937, 10.034], [3.995, 2.358, 6.424], [5.842, 6.102, 6.462], [2.51, 2.918, 6.032], [4.596, 0.791, 8.806], [4.41, 0.956, 10.378], [0.59, 2.769, 7.778], [10.373, 3.712, 5.481], [2.324, 9.077, 11.336], [10.183, 8.895, 5.132], [1.416, 7.353, 13.174], [5.991, 4.492, 14.532], [2.471, 5.008, 14.07], [10.136, 4.435, 21.986], [7.958, 0.394, 20.034], [9.739, 7.262, 16.489], [1.828, 3.339, 19.692], [1.387, 0.3, 22.28], [6.636, 8.209, 23.376], [3.132, 2.962, 23.379], [6.636, 9.682, 21.987], [8.137, 2.933, 18.768], [1.609, 4.678, 18.38], [6.635, 1.71, 21.794], [1.697, 0.446, 20.038], [4.835, 0.549, 20.095], [4.884, 1.665, 23.752], [1.386, 1.67, 23.752], [8.724, 4.256, 16.516], [6.591, 1.912, 19.69], [10.136, 2.964, 23.379], [3.137, 9.685, 21.993], [10.11, 7.001, 19.761], [6.633, 2.961, 23.378], [10.316, 5.827, 18.058], [1.386, 6.918, 23.752], [10.139, 8.213, 23.381], [2.668, 2.237, 16.241], [3.136, 1.713, 21.793], [5.988, 3.776, 17.044], [4.885, 0.298, 22.278], [4.883, 5.547, 22.272], [9.5, 2.426, 16.991], [6.639, 6.959, 21.79], [3.422, 1.2, 17.847], [8.382, 1.666, 23.75], [0.858, 9.822, 18.53], [4.854, 8.15, 19.234], [3.094, 1.858, 19.746], [8.387, 6.916, 23.745], [1.385, 5.552, 22.276], [8.167, 10.233, 18.146], [1.382, 4.112, 23.805], [8.56, 0.597, 16.332], [3.356, 5.846, 18.804], [9.73, 2.415, 14.994], [4.884, 4.107, 23.8], [4.829, 10.006, 18.144], [1.316, 5.916, 20.132], [10.142, 1.715, 21.795], [3.136, 8.211, 23.379], [0.89, 3.088, 17.125], [8.602, 5.694, 20.1], [9.443, 8.617, 18.572], [4.406, 2.432, 15.385], [8.384, 4.108, 23.801], [3.201, 4.043, 17.168], [10.138, 9.685, 21.992], [7.541, 10.217, 13.281], [4.32, 9.453, 16.229], [6.635, 4.432, 21.987], [2.979, 7.54, 19.745], [10.039, 0.775, 18.245], [4.887, 6.914, 23.745], [3.134, 6.962, 21.792], [10.146, 6.964, 21.793], [4.86, 3.222, 19.494], [8.384, 5.547, 22.274], [6.619, 8.981, 17.688], [3.132, 4.435, 21.99], [8.385, 0.297, 22.279], [4.888, 9.355, 23.804], [8.384, 9.357, 23.804], [1.388, 9.361, 23.809], [7.996, 4.912, 18.295], [6.151, 5.596, 18.987], [1.143, 8.397, 19.946], [8.225, 3.89, 14.236], [10.37, 5.697, 11.239], [6.082, 7.197, 17.918], [2.695, 7.141, 15.451], [0.806, 8.428, 16.855], [8.832, 0.886, 14.502], [8.462, 1.92, 12.883], [8.819, 8.512, 15.297], [1.922, 1.902, 14.315], [6.586, 8.838, 10.489], [4.759, 6.343, 14.55], [5.042, 6.42, 16.75], [2.654, 8.912, 16.139], [0.205, 6.102, 15.171], [1.714, 0.216, 16.094], [6.356, 0.913, 18.009], [2.815, 9.06, 18.154], [4.749, 4.55, 18.152], [2.217, 3.775, 12.622], [7.812, 8.378, 13.804], [7.853, 6.716, 17.336]]}, "run_times": ["melt and quench of 2 cells with the learned potential PET-MAD, 64 runs (167 atoms): 2,076 to 5,847 s each on 4 vCPUs (AMD EPYC, Intel Xeon).", "r²SCAN relaxation, 128 runs (167 atoms): 122 to 1,165 s each on 16 vCPUs (AMD EPYC, Intel Xeon).", "HSE06 single point, 4 runs (167 atoms): 754 to 1,381 s each on 16 vCPUs (Intel Xeon)."]}